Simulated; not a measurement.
{"formula": "LiMn2TiO6", "space_group": "P1", "property": "refractive index and optical absorption", "method": {"name": "r²SCAN+U by independent particles, moved to HSE06's gap, without excitons, local fields, phonons or spin–orbit coupling", "program": "dft", "known_error": "We have no test on magnets, and in our tests on 54 other crystals with direct gaps over 1.2 eV, it missed the refractive index measured below the gap by 3% on average."}, "notes": ["HSE06 can hold up moments and open a false gap in a compound that is really a metal, as many with one d electron or a mixed valence are.", "The onsets share the error of HSE06's gap. In our tests on 44 magnetic insulators of 3d metals, HSE06 missed the measured gap, mostly an edge of absorption, by 0.7 eV on average, and was usually too wide.", "Coordinates of k are in the reciprocal axes of the conventional cell.", "The remaining notes are on the crystal's structure and ground state.", "In our tests on oxides, the gap in r²SCAN with a U missed measured ones by 0.5 eV on average, and was about as often too wide as too narrow.", "r²SCAN+U can choose the wrong magnetic order, or give one to a crystal that really has none."], "caution": "Some of these results are doubtful; see the notes after them.", "structure": {"cell": {"a": 4.897, "b": 4.997, "c": 5.248, "alpha": 64.1, "beta": 89.55, "gamma": 61.24}, "sites": [["Li", "1a", 0, 0, 0], ["Mn", "1a", 0.2227, 0.5559, 0.6395], ["Mn", "1a", 0.7334, 0.543, 0.1505], ["Ti", "1a", 0.5187, 0.9612, 0.5451], ["O", "1a", 0.1495, 0.0235, 0.3754], ["O", "1a", 0.3307, 0.0944, 0.8357], ["O", "1a", 0.4658, 0.4118, 0.3772], ["O", "1a", 0.5899, 0.481, 0.8477], ["O", "1a", 0.8339, 0.7238, 0.3716], ["O", "1a", 0.9413, 0.7207, 0.854]], "relaxed_in": "r²SCAN+U (U = 1.7 eV on Mn and 1.4 eV on Ti)", "starting_structure": "a calculated one from the Alexandria database"}, "values": {"refractive_index_at_long_wavelengths": 2.47, "electronic_permittivity": 6.11, "refractive_index_at_589_nm": 2.76, "refractive_index_at_589_nm_by_polarisation": {"at 47° from a": 2.68, "at 46° from a": 2.73, "at 15° from b": 2.89}, "birefringence_at_long_wavelengths": 0.117, "birefringence_at_589_nm": 0.209, "abbe_number": null, "onset_of_direct_absorption_at_1_per_μm_eV": 1.9, "onset_above_band_gap_eV": 0.41, "onset_of_direct_absorption_at_10_per_μm_eV": 2.51, "direct_absorption_at_589_nm_per_μm": 3.1, "efficiency_of_an_ideal_solar_cell_0.5_μm_thick_by_direct_absorption_percent": 17.9}, "ground_state": {"method": "r²SCAN+U", "program": "dft", "energy_above_hull_meV_per_atom": 54, "magnetic_order": "ferromagnetic"}, "notes_on_the_results": {"notes": ["Every transition is moved up by 1.22 eV, which makes the least direct gap 1.88 eV, as in HSE06. The band gap in HSE06 is 1.48 eV, and without phonons nothing is absorbed between the two.", "The transition across r²SCAN+U's least direct gap, at a point near k = (0, 0.33, 0.13), is weak: its Kane energy 2|p|²/m is 0.12 eV, as a mean over polarisations. No transition at that point up to 3.0 eV higher has a mean Kane energy of 1 eV.", "Some polarisation reaches 1 per μm at 1.88 eV, and at 2.12 eV all of them do, a spread of 0.23 eV. The first polarisation lies at 9° from a and the last at 48° from b, 86° apart.", "Up to 9 eV, the mean ε₂, smoothed by 0.1 eV, has peaks of 2.0 at 2.6 eV, 4.4 at 3.4 eV, 7.4 at 5.9 eV and 5.7 at 8.5 eV.", "Light of 589 nm lies above the direct gap, so the index there is the real part of a complex one, which we haven't tested and which can change fast with the wavelength. The mean index doesn't rise from 656 nm to 486, where it is 2.78 and 2.77, so it has no Abbe number.", "Sunlight (AM1.5G) offers 29.5 mA/cm² above the band gap of 1.48 eV, of which a film 500 nm thick on a mirror, with no reflection at its front, absorbs 16.6 by direct transitions. With only the radiative loss of a perfect absorber with that gap, a film's efficiency would be 17.9%. With so indirect a gap a real film also absorbs with a phonon's help, as silicon does, and could be far more efficient. That is as uncertain as the absorption near the edge.", "The shift exceeds the gap that it corrects, so the strength of the absorption near the edge is uncertain. Where that absorption is strong, the index is uncertain too, even at long wavelengths. In a magnet one shift for all transitions is crude, and those within an ion's own shell, which colour many such crystals, are missing.", "The remaining notes are on the crystal's structure and ground state.", "The gap depends on the magnetic order: on the k-points of the final runs in r²SCAN+U, an order with opposed spins at +6.7 meV per Mn has a gap about 0.6 eV wider than the given order's."]}, "run_times": {"this_property": ["HSE06 single point with band energies (10 atoms, 80 k-points, bands at 5 k-points, spin-polarised): 17 s on 16 vCPUs (AMD EPYC).", "r²SCAN+U single point with independent-particle optics (10 atoms, 448 k-points, 84 bands, k·p interpolation between the k-points, spin-polarised): 1.7 min on 16 vCPUs (Intel Xeon).", "r²SCAN+U single point with independent-particle optics (10 atoms, 448 k-points, 1 k-point for the optics, 28 empty bands, spin-polarised): 40 s on 16 vCPUs (AMD EPYC).", "Together these used 42 vCPU-minutes."]}}